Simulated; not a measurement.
{"material": "amorphous Al₀.₈Lu₀.₂O₁.₅ on GaN", "family": "amorphous insulators on GaN and silicon carbide", "design": {"channel": "GaN", "host": "Al", "guest": "Lu", "share": 0.2, "nitrogen": 0}, "what": "one cell of amorphous Al₀.₈Lu₀.₂O₁.₅", "formula": "Al37Lu9O69", "method": "Quenched from the melt with the learned potential PET-MAD, which also gave the vibrations, and relaxed with its cell in r²SCAN (our DFT code). The gap with vibrations is from one snapshot, so its difference from the gap at rest is noisy. A gap is at Γ. It passes over one filled level for every 20 anions, and up to as many empty ones that are spread over fewer than ten atoms. Our DFT code is version 0.2.0, and VASP is version 6.6.1, in our patched build r10. PET-MAD gives forces in two ways, as the gradient of its energy and by a quicker direct prediction, which needn't agree with it. This cell was quenched with the gradient, and the glasses in the method's own check against measurements with the direct forces. The optical permittivity is from r²SCAN in VASP.", "check_against_measurements": {"summary": "Barriers for holes were compared with 18 photoemission values from three groups, mostly of simple oxides on GaN. A change of insulator within one group's values was 0.63 eV off, against 1.03 eV for predicting no change, but among the metal oxides alone it was hardly better than predicting no change. Barriers for electrons failed the same check (1.6 eV off, no better than no change), and oxynitrides, the interface's own dipole and the other properties are unchecked.", "properties": {"barrier for holes": {"bar": "missed, with an error in a change of 0.63 eV, where 0.5 was allowed and predicting no change gives 1.03", "least_change_taken_as_resolved": "0.65 eV"}}, "failed": {"barrier for electrons": "an error in a change of 1.63 eV, against a bar of 0.50 and 1.60 for predicting no change"}}, "known_limit": "Against 12 measured cases on GaN and SiC, ten of this method's conduction edges were within about 0.8 eV, as often high as low. MgO's was about 3 eV too low, and that of an oxide of Al and Ti 1.5 eV too high. So a change in the barrier for electrons between insulators was no better than predicting none.", "caveats": ["By our own rule, a cell is partly crystallised if its cations' strongest Bragg peak is over half a perfect crystal's. Glassy ones have 0.15 to 0.4 of it, and some lie between.", "The hybrid's gaps of these glasses can miss those of real films by about 2 eV either way. Silica's is 9.9 eV against a measured 8.9 (Afanas'ev and Stesmans, 2000), and MgO's barriers on GaN are 2.3 eV for holes and 0.1 for electrons, against a measured 1.2 and 2.8 (Supardan and colleagues, 2019)."], "quench_ps": 13.8, "partly_crystallised": false, "density_g_cm3": 4.362, "optical_permittivity_zz": 2.87, "gap_ev": {"r2scan": 4.334, "hse06": 5.438, "dielectric_dependent_pbe0": 7.161, "dielectric_dependent_pbe0_with_vibrations": 6.652}, "cations": {"Al": {"anions_around": 4.297, "median_bond_angstrom": 1.783}, "Lu": {"anions_around": 6.222, "median_bond_angstrom": 2.254}}, "largest_force_left_ev_angstrom": 0.059, "structure_from_learned_potential": {"lattice_angstrom": [[11.143, 0.0, 0.0], [0.0, 11.143, 0.0], [0.0, 0.0, 11.143]], "sites_fractional": [["Al", 0.0756, 0.9374, 0.7484], ["O", 0.5823, 0.9879, 0.2084], ["O", 0.7773, 0.9238, 0.6493], ["O", 0.3221, 0.3413, 0.0571], ["O", 0.3818, 0.7091, 0.5289], ["O", 0.1769, 0.3555, 0.8302], ["Al", 0.8349, 0.0929, 0.06], ["Al", 0.3308, 0.0749, 0.9655], ["O", 0.1152, 0.298, 0.5654], ["Al", 0.9067, 0.7221, 0.826], ["O", 0.0346, 0.9167, 0.5938], ["O", 0.7608, 0.5411, 0.6566], ["Al", 0.0276, 0.3431, 0.2073], ["Lu", 0.0592, 0.2035, 0.8976], ["Lu", 0.7699, 0.9521, 0.8441], ["O", 0.5227, 0.7856, 0.7722], ["O", 0.6595, 0.0889, 0.7589], ["Lu", 0.2837, 0.3488, 0.4398], ["O", 0.1956, 0.8439, 0.7866], ["O", 0.39, 0.4111, 0.2708], ["Al", 0.6117, 0.0566, 0.3549], ["Al", 0.0352, 0.4829, 0.8817], ["O", 0.6654, 0.4161, 0.2644], ["O", 0.8925, 0.41, 0.2445], ["Al", 0.3844, 0.2595, 0.1924], ["Al", 0.2594, 0.7836, 0.1093], ["O", 0.2797, 0.205, 0.3139], ["O", 0.932, 0.3489, 0.8663], ["O", 0.9415, 0.9853, 0.1188], ["O", 0.0775, 0.1001, 0.7346], ["O", 0.3657, 0.2025, 0.5565], ["O", 0.7508, 0.6195, 0.3431], ["O", 0.3539, 0.8686, 0.202], ["O", 0.0761, 0.0936, 0.4557], ["Al", 0.4273, 0.0062, 0.2163], ["Al", 0.5896, 0.4345, 0.8392], ["O", 0.4272, 0.4273, 0.8295], ["O", 0.2429, 0.6601, 0.2034], ["O", 0.3651, 0.1889, 0.858], ["Al", 0.8068, 0.4724, 0.3612], ["Al", 0.3221, 0.3335, 0.9011], ["O", 0.0461, 0.4018, 0.0571], ["Al", 0.7065, 0.6783, 0.966], ["O", 0.64, 0.7189, 0.5421], ["O", 0.8731, 0.8004, 0.4435], ["O", 0.6603, 0.9336, 0.445], ["Al", 0.6387, 0.6742, 0.7196], ["Al", 0.8959, 0.8423, 0.5914], ["O", 0.8751, 0.1916, 0.6001], ["O", 0.2891, 0.4505, 0.6127], ["Al", 0.7635, 0.2169, 0.4883], ["Al", 0.5143, 0.6309, 0.4954], ["Al", 0.3856, 0.528, 0.7076], ["Al", 0.0327, 0.1653, 0.5903], ["O", 0.1174, 0.7738, 0.4074], ["Al", 0.6626, 0.8883, 0.1202], ["O", 0.7184, 0.9976, 0.023], ["O", 0.1453, 0.4074, 0.2897], ["Al", 0.9603, 0.8222, 0.1089], ["Al", 0.9807, 0.6965, 0.3818], ["Al", 0.1203, 0.9311, 0.4512], ["O", 0.6853, 0.3469, 0.9243], ["Al", 0.1525, 0.4016, 0.674], ["O", 0.7615, 0.376, 0.4848], ["O", 0.3354, 0.7424, 0.9774], ["O", 0.4863, 0.6383, 0.3337], ["O", 0.4496, 0.0391, 0.37], ["O", 0.0332, 0.4969, 0.7078], ["O", 0.9487, 0.7077, 0.2235], ["O", 0.2707, 0.9381, 0.5073], ["O", 0.1484, 0.9835, 0.2774], ["O", 0.7904, 0.2333, 0.1131], ["O", 0.4125, 0.9574, 0.9115], ["O", 0.6293, 0.1452, 0.5328], ["O", 0.7499, 0.7524, 0.8208], ["O", 0.6179, 0.3415, 0.7019], ["Al", 0.2265, 0.7038, 0.8665], ["O", 0.5337, 0.2193, 0.2279], ["Lu", 0.2198, 0.489, 0.1344], ["Al", 0.6445, 0.9959, 0.5967], ["Lu", 0.3621, 0.8316, 0.669], ["O", 0.9143, 0.5876, 0.9064], ["O", 0.9574, 0.8751, 0.836], ["Lu", 0.3146, 0.7508, 0.3564], ["Lu", 0.8289, 0.4174, 0.0378], ["O", 0.1531, 0.5834, 0.9351], ["O", 0.5917, 0.7864, 0.0181], ["O", 0.7345, 0.5769, 0.0875], ["O", 0.6225, 0.5833, 0.8664], ["O", 0.3661, 0.1095, 0.1156], ["O", 0.7184, 0.8087, 0.2437], ["O", 0.5312, 0.5614, 0.6578], ["O", 0.1163, 0.8474, 0.079], ["Al", 0.9152, 0.5596, 0.6161], ["Al", 0.7898, 0.6752, 0.1976], ["O", 0.882, 0.1173, 0.9067], ["O", 0.3139, 0.654, 0.7515], ["Lu", 0.4928, 0.1807, 0.7024], ["O", 0.9425, 0.5571, 0.4577], ["Al", 0.1, 0.0113, 0.1254], ["O", 0.5392, 0.4671, 0.4691], ["Al", 0.141, 0.1355, 0.3174], ["Al", 0.6817, 0.2627, 0.2264], ["Al", 0.7144, 0.7823, 0.4076], ["Al", 0.6507, 0.4477, 0.5844], ["O", 0.7399, 0.1624, 0.3393], ["O", 0.0542, 0.1859, 0.1961], ["O", 0.4773, 0.9935, 0.6209], ["O", 0.8268, 0.7777, 0.0385], ["Al", 0.5269, 0.4829, 0.3099], ["Lu", 0.7826, 0.2461, 0.7868], ["O", 0.1685, 0.0737, 0.9928], ["Al", 0.3785, 0.055, 0.505], ["Al", 0.4703, 0.8149, 0.921], ["O", 0.9338, 0.7085, 0.6692]]}, "structure_after_r2scan": {"lattice_angstrom": [[11.201, 0.087, -0.087], [0.087, 11.469, 0.282], [-0.087, 0.282, 10.905]], "sites_fractional": [["Al", 0.0797, 0.9376, 0.7424], ["O", 0.5643, 0.9818, 0.2122], ["O", 0.7727, 0.9277, 0.6486], ["O", 0.3311, 0.3407, 0.062], ["O", 0.3961, 0.7128, 0.5257], ["O", 0.1878, 0.344, 0.834], ["Al", 0.8383, 0.091, 0.0661], ["Al", 0.3363, 0.0776, 0.9731], ["O", 0.1099, 0.3002, 0.5746], ["Al", 0.9, 0.7257, 0.8443], ["O", 0.0314, 0.9182, 0.588], ["O", 0.7906, 0.5068, 0.6484], ["Al", 0.0225, 0.3475, 0.197], ["Lu", 0.0611, 0.1975, 0.8925], ["Lu", 0.7777, 0.9549, 0.8493], ["O", 0.5092, 0.7915, 0.7777], ["O", 0.6622, 0.0923, 0.7599], ["Lu", 0.2646, 0.3449, 0.4395], ["O", 0.1985, 0.8422, 0.7862], ["O", 0.389, 0.3999, 0.2838], ["Al", 0.593, 0.072, 0.3496], ["Al", 0.0364, 0.4833, 0.8886], ["O", 0.6472, 0.4059, 0.2438], ["O", 0.8811, 0.4001, 0.2238], ["Al", 0.3824, 0.2523, 0.2031], ["Al", 0.259, 0.7734, 0.1055], ["O", 0.2701, 0.207, 0.3152], ["O", 0.9359, 0.3435, 0.8677], ["O", 0.9499, 0.9808, 0.1209], ["O", 0.0819, 0.0953, 0.7317], ["O", 0.3619, 0.2057, 0.5574], ["O", 0.7656, 0.5898, 0.3555], ["O", 0.3433, 0.8576, 0.2058], ["O", 0.0716, 0.103, 0.4492], ["Al", 0.4097, 0.993, 0.2245], ["Al", 0.5909, 0.4517, 0.814], ["O", 0.4295, 0.428, 0.8236], ["O", 0.2409, 0.6486, 0.2003], ["O", 0.3805, 0.1893, 0.8657], ["Al", 0.7802, 0.4456, 0.3288], ["Al", 0.3344, 0.3297, 0.9028], ["O", 0.0483, 0.416, 0.0506], ["Al", 0.7044, 0.6858, 0.9684], ["O", 0.6429, 0.7229, 0.5453], ["O", 0.8693, 0.8046, 0.4523], ["O", 0.6496, 0.9479, 0.4459], ["Al", 0.6217, 0.6911, 0.7268], ["Al", 0.8958, 0.8438, 0.6057], ["O", 0.874, 0.1847, 0.6008], ["O", 0.2877, 0.4524, 0.6056], ["Al", 0.7659, 0.2017, 0.4803], ["Al", 0.5269, 0.6293, 0.4928], ["Al", 0.3818, 0.5313, 0.6989], ["Al", 0.0314, 0.1678, 0.5876], ["O", 0.1218, 0.7933, 0.4021], ["Al", 0.6494, 0.8903, 0.1313], ["O", 0.7283, 0.9884, 0.039], ["O", 0.1373, 0.404, 0.2847], ["Al", 0.9606, 0.8229, 0.1064], ["Al", 0.9877, 0.7126, 0.3928], ["Al", 0.1207, 0.9427, 0.4492], ["O", 0.6848, 0.3626, 0.9098], ["Al", 0.1562, 0.4009, 0.6785], ["O", 0.768, 0.3546, 0.4621], ["O", 0.3374, 0.7357, 0.9753], ["O", 0.4787, 0.6275, 0.3297], ["O", 0.4344, 0.0356, 0.3746], ["O", 0.0486, 0.5005, 0.7205], ["O", 0.9421, 0.7203, 0.2317], ["O", 0.2617, 0.9536, 0.5256], ["O", 0.1544, 0.9951, 0.2747], ["O", 0.7776, 0.2284, 0.0966], ["O", 0.4138, 0.9557, 0.942], ["O", 0.624, 0.1491, 0.5248], ["O", 0.7406, 0.7583, 0.8167], ["O", 0.6202, 0.3422, 0.6891], ["Al", 0.2281, 0.6991, 0.861], ["O", 0.5335, 0.2065, 0.246], ["Lu", 0.2197, 0.4856, 0.1262], ["Al", 0.6398, 0.0047, 0.6011], ["Lu", 0.3561, 0.8319, 0.6604], ["O", 0.9085, 0.5779, 0.9056], ["O", 0.9566, 0.8775, 0.8198], ["Lu", 0.3058, 0.7325, 0.356], ["Lu", 0.8217, 0.4313, 0.0216], ["O", 0.1552, 0.5845, 0.9377], ["O", 0.595, 0.7894, 0.024], ["O", 0.7437, 0.5921, 0.0962], ["O", 0.6247, 0.5897, 0.871], ["O", 0.3622, 0.1105, 0.1264], ["O", 0.7115, 0.7996, 0.2541], ["O", 0.5333, 0.5668, 0.6674], ["O", 0.1176, 0.8416, 0.0787], ["Al", 0.933, 0.5665, 0.623], ["Al", 0.7903, 0.6693, 0.2216], ["O", 0.8843, 0.1136, 0.9082], ["O", 0.3074, 0.6522, 0.7411], ["Lu", 0.498, 0.1883, 0.7005], ["O", 0.9941, 0.5834, 0.4783], ["Al", 0.1084, 0.9947, 0.1195], ["O", 0.565, 0.4757, 0.4697], ["Al", 0.1325, 0.1424, 0.3044], ["Al", 0.6772, 0.2538, 0.2138], ["Al", 0.7126, 0.8107, 0.4224], ["Al", 0.6836, 0.4329, 0.57], ["O", 0.7413, 0.1527, 0.3299], ["O", 0.042, 0.1967, 0.1826], ["O", 0.4756, 0.0003, 0.6291], ["O", 0.8523, 0.7781, 0.0036], ["Al", 0.5195, 0.4776, 0.3121], ["Lu", 0.7836, 0.2513, 0.7905], ["O", 0.1746, 0.0689, 0.9919], ["Al", 0.3711, 0.062, 0.5123], ["Al", 0.4667, 0.8179, 0.9291], ["O", 0.9269, 0.7076, 0.6839]]}, "run_times": ["r²SCAN and HSE06 on the channel's crystal in our DFT code (4 atoms): 11 s on 16 vCPUs (Intel Xeon).", "melt and quench of the insulator on the channel with PET-MAD, 10 runs (302 atoms): 816 to 1,777 s each on 16 vCPUs (AMD EPYC, Intel Xeon).", "r²SCAN relaxation of the stack in our DFT code, 10 runs (392 atoms): 327 to 624 s each on 16 vCPUs (AMD EPYC, Intel Xeon).", "melt, quench and vibrations of the glass with PET-MAD, on its energy's gradient, 6 runs (115 atoms): 3,887 to 4,027 s each on 4 vCPUs (AMD EPYC).", "r²SCAN relaxation of the glass in our DFT code, 6 runs (115 atoms): 118 to 233 s each on 16 vCPUs (AMD EPYC, Intel Xeon).", "levels of the glass in our DFT code, once with HSE06 and twice with dielectric-dependent PBE0, 6 runs (115 atoms): 235 to 729 s each on 16 vCPUs (AMD EPYC, Intel Xeon)."]}